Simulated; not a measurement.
{"formula": "Ni5Zn", "space_group": "C2/m", "property": "relaxed structure and formation energy", "method": {"name": "r²SCAN", "program": "dft", "known_error": "On magnetic metals in our tests, it missed measured formation enthalpies by 0.08 eV per atom and volumes by 2% on average. Its competing phases and elements may have used any of our builds. Put on one zero, their energies agreed within 0.13 meV per atom in nine of ten, but about one magnetic run in fifty ended in another state."}, "notes": ["A learned potential took the relaxation's first steps, and DFT finished it. No distortion of lower symmetry was looked for, except any that an order of spins or orbitals brings, so the crystal may be unstable against one.", "The hull is built from a list of measured and predicted phases of these elements, in the same method. Most of those were relaxed by a learned potential and then loosely by DFT, which in a few left the potential's cell as it was.", "In our tests the cohesive energies of 22 transition metals missed by 0.4 eV per atom on average, and a compound carries its elements' errors in proportion.", "The states at the Fermi level are averaged over about 0.1 eV.", "A label such as Ni1 counts that element's sites, in the structure's order.", "The formation energy is relative to ferromagnetic fcc Ni and hcp Zn.", "r²SCAN can give a metal moments that are too large, or that the real one lacks, and can choose the wrong order."], "structure": {"cell": {"a": 10.74, "b": 2.496, "c": 4.994, "beta": 103.45}, "sites": [["Ni", "2a", 0, 0, 0], ["Ni", "4i", 0.3297, 0, 0.6672], ["Ni", "4i", 0.332, 0, 0.1625], ["Zn", "2c", 0, 0, 0.5]], "relaxed_in": "r²SCAN", "before_relaxation": {"source": "a calculated one from the Alexandria database", "space_group": "C2/m", "cell": {"a": 10.876, "b": 2.525, "c": 5.046, "beta": 103.45}, "sites": [["Ni", "2a", 0, 0, 0], ["Ni", "4i", 0.3296, 0, 0.6686], ["Ni", "4i", 0.3323, 0, 0.1626], ["Zn", "2c", 0, 0, 0.5]]}}, "values": {"formation_energy_eV_per_atom": -0.057, "energy_above_hull_meV_per_atom": 28, "cohesive_energy_eV_per_atom": 4.18, "band_gap_eV": 0.0, "states_at_fermi_level_per_eV_per_atom": 0.95, "unenhanced_sommerfeld_coefficient_mJ_per_K2_per_mol_of_atoms": 2.25, "density_g_per_cm3": 9.15, "volume_Å3_per_atom": 10.85, "magnetic_order": "ferromagnetic", "kind_of_order_is_decided_in_this_method": true, "net_moment_μB_per_formula_unit": 2.84, "dimensions_of_bonding": 3, "is_polar": false, "nearest_neighbours_Å": {"Ni–Ni": 2.44, "Zn–Zn": 2.5}, "neighbours": {"Ni1": "10 Ni (4 at 2.48 and 6 at 2.50 Å) and 2 Zn at 2.50 Å [cuboctahedron]", "Ni2": "10 Ni at 2.44 to 2.53 Å and 2 Zn at 2.51 Å [cuboctahedron]", "Ni3": "10 Ni at 2.44 to 2.53 Å and 2 Zn at 2.50 Å [cuboctahedron]", "Zn": "2 Zn at 2.50 Å and 10 Ni (6 at 2.50 and 4 at 2.51 Å) [cuboctahedron]"}, "lowest_mixture_of_other_formulas": [{"formula": "Ni", "share_of_atoms": 0.667}, {"formula": "NiZn", "space_group": "P4/mmm", "share_of_atoms": 0.333, "formation_energy_eV_per_atom": -0.254, "structure_is_from": "the Materials Project"}], "energy_above_that_mixture_meV_per_atom": 28}, "notes_on_the_results": {"notes": ["Another structure of this formula, one from Alexandria in space group Cmmm, lies 11 meV per atom below the crystal. That structure has a formation energy of −0.068 eV per atom and 10.8 Å³ per atom, and is listed with 6 atoms in its primitive cell. On its own mesh of k-points, that structure's gap is zero in r²SCAN."]}, "run_times": {"relaxation_and_ground_state": ["The learned potential PET-OMat, first guess at the structure, which DFT may not use (6 atoms): 8 s on 4 vCPUs (AMD EPYC).", "r²SCAN single point, 12 runs (6 atoms): from 5 s (525 k-points, light settings) to 25 s (640 k-points, spin-polarised, light settings) on 4 vCPUs, summing to 2.6 min.", "r²SCAN single point, 21 runs (spin-polarised): from 7 s (12 atoms, 280 k-points, light settings) to 39 s (12 atoms, 300 k-points, light settings) on 16 vCPUs, summing to 5.8 min.", "r²SCAN relaxation, 3 runs (spin-polarised): from 9 s (6 atoms, 600 k-points, 5 steps) to 16 s (12 atoms, 324 k-points, 5 steps) on 16 vCPUs (AMD EPYC), summing to 40 s.", "r²SCAN single point with band energies, 2 runs (6 atoms, 1,440 k-points, bands at 430 k-points, spin-polarised): 29 to 44 s each on 16 vCPUs (Intel Xeon).", "Together these used 2.2 vCPU-hours."]}}